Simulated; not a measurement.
{"formula": "AgGaSiSe4", "space_group": "I-4", "property": "band gap under pressure", "method": {"name": "r²SCAN+rVV10, from cells of slightly less and more volume with the shape and atoms relaxed, at 0 K", "program": "dft", "known_error": "In our tests of r²SCAN on nine mostly stiff crystals without moments, the gap's dE/d ln V was on average 1.0 eV from the measured one and its dE/dP 7 meV per GPa, though a soft crystal's error per GPa can be many times that."}, "notes": ["The remaining notes are on the crystal's structure and ground state.", "r²SCAN+rVV10 puts Cu's and Ag's filled d levels too high, so such a compound's gap is typically 0.6 to 1.1 eV too narrow, and can close."], "structure": {"cell": {"a": 5.749, "c": 10.253}, "sites": [["Ag", "2a", 0, 0, 0], ["Ga", "2c", 0, 0.5, 0.25], ["Si", "2b", 0, 0, 0.5], ["Se", "8g", 0.2146, 0.2336, 0.6346]], "relaxed_in": "r²SCAN+rVV10", "starting_structure": "a guess, made by putting other elements into a structure that a learned potential had relaxed, and scaling its cell"}, "values": {"gap_slope_with_pressure_meV_per_GPa": 57.3, "gap_slope_with_log_volume_eV": -2.35, "least_direct_gap_slope_with_log_volume_eV": -2.54, "hydrostatic_bulk_modulus_GPa": 41.0}, "ground_state": {"method": "r²SCAN+rVV10", "program": "dft", "energy_above_hull_meV_per_atom": 0, "band_gap_eV": 2.04, "magnetic_order": "none"}, "notes_on_the_results": {"notes": ["With 2% less and more volume (steps of 0.02 in ln V), and the shape and atoms relaxed, the pressure changes by +0.86 and −0.78 GPa, which is a bulk modulus of 41.0 GPa. Each 1% of volume changes a by 0.41% and c by 0.18%.", "The r²SCAN+rVV10 gap changes by +45 meV when squeezed and by −49 meV when stretched, so dE/d ln V is −2.35 eV and dE/dP is 57.3 meV per GPa.", "The least direct gap changes by +49 meV when squeezed and by −52 meV when stretched, so its dE/d ln V is −2.54 eV and its dE/dP is 61.8 meV per GPa."]}, "run_times": {"this_property": ["r²SCAN+rVV10 relaxation in a fixed cell, 5 runs (7 atoms, 245 k-points): from 10 s (1 step) to 16 s (4 steps) on 16 vCPUs (AMD EPYC), summing to 62 s.", "r²SCAN+rVV10 single point with band energies, 3 runs (7 atoms, 4×4×4 k-mesh, bands at 46 k-points): 14 to 17 s each on 4 vCPUs (AMD EPYC), summing to 47 s.", "Together these used 20 vCPU-minutes."]}}